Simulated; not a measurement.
{"formula": "Cs2LiCu2Br6", "space_group": "C2/m", "property": "band gap", "method": {"name": "HSE06, without phonons or spin–orbit coupling", "program": "dft", "known_error": "In our tests HSE06 and r²SCAN disagreed on which magnets are half-metals, as on Co₂MnSi and Co₂FeSi, and we have no test of one spin's gap against measurement."}, "notes": ["HSE06 exaggerates a metal's splitting of the spins, and can make a half-metal of one that really has no such gap, or no moments.", "The calculation keeps the crystal's symmetry, so it could miss a gap that needs orbitals or charges to order, or atoms to pair.", "The remaining notes are on the crystal's structure and ground state.", "r²SCAN binds monovalent Cu in halides too weakly against divalent Cu and the metal, by 0.3 to 0.5 eV for each Cu atom in our tests against measurement. So it makes the real CuCl, CuBr and CuI unstable, and halides with less Cu too stable.", "Without a U, r²SCAN+rVV10 can turn an insulating oxide or halide with moments into a metal.", "r²SCAN+rVV10 can give a metal moments that are too large, or that the real one lacks, and can choose the wrong order."], "caution": "The crystal's structure or ground state is in some doubt; see the notes after the results.", "values": {"band_gap_eV": 0.0, "gap_of_one_spin_eV": 4.29, "sizes_of_the_largest_moments_within_atomic_spheres_μB": {"Cu": 0.28}}, "structure": {"cell": {"a": 13.555, "b": 7.418, "c": 7.807, "beta": 121.51}, "sites": [["Cs", "4i", 0.2377, 0, 0.7263], ["Li", "2a", 0, 0, 0], ["Cu", "4i", 0.4282, 0, 0.2915], ["Br", "4i", 0.2392, 0, 0.2194], ["Br", "8j", 0.0198, 0.2436, 0.2712]], "relaxed_in": "r²SCAN+rVV10", "starting_structure": "a calculated one from the Alexandria database"}, "ground_state": {"method": "r²SCAN+rVV10", "program": "dft", "energy_above_hull_meV_per_atom": 37, "band_gap_eV": 0.0, "magnetic_order": "ferromagnetic", "kind_of_order_is_decided_in_this_method": false}, "notes_on_the_results": {"notes": ["It is a half-metal in HSE06: the majority spin has a gap of 4.29 eV, with the Fermi level about 0.9 eV above the gap's lower edge.", "In r²SCAN+rVV10 it is a half-metal too.", "The remaining notes are on the crystal's structure and ground state.", "The crystal's relaxation moved far from the starting structure.", "The magnetic order is undecided, since the lowest states are too close to rank with confidence.", "The ground state's Fermi level lies about 0.3 eV below a gap of about 2.7 eV, with 1 hole between them for every 11 atoms."]}, "run_times": {"this_property": ["HSE06 single point with band energies (11 atoms, 48 k-points, bands at 7 k-points, spin-polarised): 85 s on 16 vCPUs (Intel Xeon).", "PBEsol+U single point (11 atoms, 2×2×2 k-mesh, spin-polarised): 10 s on 4 vCPUs (Intel Xeon).", "HSE06 single point (11 atoms, 48 k-points, spin-polarised): 57 s on 16 vCPUs (Intel Xeon).", "Together these used 39 vCPU-minutes."]}}